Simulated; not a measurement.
{"formula": "Y2Ni3AlGe4", "space_group": "P-4m2", "property": "electric field gradients and quadrupole couplings", "method": {"name": "r²SCAN", "program": "our DFT code", "known_error": "In our tests on 74 crystals, 83 quadrupole couplings of various elements lay typically 10% from the measured ones, and within 25% four times in five, though small ones can be far off."}, "notes": ["The gradients are for atoms at rest. Vzz is the tensor's principal value of largest size. A coupling is the size of eQVzz/h, for the isotope's tabulated quadrupole moment Q (Stone, IAEA, INDC(NDS)-0833, 2021). A site's number counts its element's sites in the structure's order."], "caution": "Some of these results are doubtful; see the notes after them.", "values": {"sites": {"Y": {"Vzz_1e21_V_per_m2": 4.08, "asymmetry": 0.08}, "Ni1": {"Vzz_1e21_V_per_m2": -0.47, "asymmetry": 0.0, "isotope": "61Ni", "quadrupole_coupling_size_MHz": 1.84, "highest_NQR_line_MHz": 0.919}, "Ni2": {"Vzz_1e21_V_per_m2": -1.73, "asymmetry": 0.37, "isotope": "61Ni", "quadrupole_coupling_size_MHz": 6.77, "highest_NQR_line_MHz": 3.46}, "Al": {"Vzz_1e21_V_per_m2": -0.82, "asymmetry": 0.0, "Vzz_axis": "along c", "isotope": "27Al", "quadrupole_coupling_size_MHz": 2.91, "highest_NQR_line_MHz": 0.873}, "Ge1": {"Vzz_1e21_V_per_m2": -9.42, "asymmetry": 0.0, "isotope": "73Ge", "quadrupole_coupling_size_MHz": 44.7, "highest_NQR_line_MHz": 7.44}, "Ge2": {"Vzz_1e21_V_per_m2": -9.64, "asymmetry": 0.0, "isotope": "73Ge", "quadrupole_coupling_size_MHz": 45.7, "highest_NQR_line_MHz": 7.61}, "Ge3": {"Vzz_1e21_V_per_m2": -2.02, "asymmetry": 0.57, "isotope": "73Ge", "quadrupole_coupling_size_MHz": 9.6, "highest_NQR_line_MHz": 1.56}}}, "structure": {"cell": {"a": 3.997, "c": 10.215}, "sites": [["Y", "2g", 0, 0.5, 0.2607], ["Ni", "1a", 0, 0, 0], ["Ni", "2g", 0, 0.5, 0.6239], ["Al", "1b", 0.5, 0.5, 0], ["Ge", "1c", 0.5, 0.5, 0.5], ["Ge", "1d", 0, 0, 0.5], ["Ge", "2g", 0, 0.5, 0.8512]], "relaxed_in": "r²SCAN", "starting_structure": "a calculated one from the Alexandria database"}, "ground_state": {"method": "r²SCAN", "program": "our DFT code", "energy_above_hull_meV_per_atom": 37, "magnetic_order": "none"}, "notes_on_the_results": {"notes": ["By Löwdin's projections, Al's p orbital along the axis of Vzz holds 0.75 electrons, and the two across it 0.75 each on average. These counts move charge from anions to cations, so they compare only between sites with like neighbours, and to about 0.03 electron. In our tests an imbalance of under 0.2 electron followed the gradient poorly.", "The gradient at Ni1 and Ni2 is less sure than the known error says. In our repeats of gradients over 0.3 × 10²¹ V/m² that passed our other checks, our DFT code's and VASP's sizes differed by over a quarter at 17 of 48 sites of Ni and 12 of 44 of Ir, against 4% of all others.", "At Y, Ni1, Ni2, Ge1, Ge2 and Ge3, a coarser mesh of k-points may change the gradient by up to a quarter, or by 0.04 × 10²¹ V/m² where it is small."]}, "run_times": {"this_property": ["Our DFT code, r²SCAN single point with electric field gradients (10 atoms, 2,420 k-points): 30 s on 16 vCPUs (AMD EPYC).", "Our DFT code, r²SCAN single point with electric field gradients (10 atoms, 1,152 k-points): 64 s on 4 vCPUs (AMD EPYC).", "Our DFT code, r²SCAN single point (10 atoms, 588 k-points): 44 s on 4 vCPUs (AMD EPYC).", "Together these used 15 vCPU-minutes."]}}